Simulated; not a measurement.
{"formula": "TlYbS2", "space_group": "R-3m", "property": "surface energy and work function", "of": {"face": "(0 0 0 1)", "termination": "half a plane of Tl, with S at 2.21 Å beneath it as cut"}, "method": {"name": "r²SCAN on a slab", "program": "dft", "known_error": "In our r²SCAN tests on four faces of Fe and Ni, work functions were 0.25 to 1.0 eV too low, and Fe's mean surface energy matched measurement; other magnets' are untested."}, "notes": ["The slab was started in the crystal's magnetic order, and no other was tried at the face.", "Its f electrons can settle in other orbitals than the crystal's, which isn't checked directly. In our tests that moved a metal's surface energy by about 0.1 J/m², and made an oxide's far too high.", "The surface stress is rough: in our test on one face of a metal, it went from 0.8 to 1.9 N/m with the mesh and the thickness.", "The moments are sizes, for each element's outermost atoms, however deep those lie. Each is within a sphere whose radius is about 0.4 of its atom's shortest bond, so a change in that bond at the face changes the value by that alone.", "The cut leaves half of one plane on each side, and a face that ends in a whole plane can have very different values.", "The cut breaks 21.6 Tl–S (3.19 to 3.20 Å) bonds per nm², for the two new faces together.", "The slab is bare and stoichiometric. A learned potential (PET-OMat) chose its cut and starting positions, from which r²SCAN relaxed it. A reconstruction may have been missed, and no other thickness was tried.", "The values leave out spin–orbit coupling.", "The remaining notes are on the crystal's structure and ground state.", "r²SCAN binds trivalent Yb too weakly, by about 0.6 eV for each Yb atom beyond its usual error, and divalent YbCl₂ by 0.4, in our tests against measurement. It also puts Yb's filled 4f levels too high, which narrows the gap of a compound of divalent Yb or closes it.", "Beside the open 4f shell of trivalent Ce, Eu or Yb, the gap in r²SCAN usually opens at the 4f levels, and was 4 to 8 times too narrow in our tests on five oxides.", "r²SCAN can choose the wrong magnetic order, or give one to a crystal that really has none."], "caution": "Some of these results are doubtful; see the notes after them.", "structure": {"cell": {"a": 4.004, "c": 21.864}, "sites": [["Tl", "3a", 0, 0, 0], ["Yb", "3b", 0, 0, 0.5], ["S", "6c", 0, 0, 0.2325]], "relaxed_in": "r²SCAN", "starting_structure": "a calculated one from the Materials Project", "slab": {"atoms": 16, "thickness_A": 14.6, "surface_cell": {"a": 4.01, "b": 6.93, "gamma": 90.0}}}, "values": {"surface_energy_J_per_m2": 0.2, "work_function_eV": 4.71, "tensile_surface_stress_averaged_over_directions_N_per_m": 0.3, "outer_atoms_move_out_from_slab_middle_A": {"Tl": -0.38}, "moment_within_spheres_of_topmost_atoms_μB": {"Yb": 0.7}, "their_moment_within_spheres_in_the_crystal_μB": {"Yb": 0.71}}, "ground_state": {"method": "r²SCAN", "program": "dft", "energy_above_hull_meV_per_atom": 8, "magnetic_order": "antiferromagnetic"}, "notes_on_the_results": {"notes": ["The atoms of so soft a crystal can stay where the learned potential left them, with forces under the limit, so the outer atoms' moves are unsure."]}, "run_times": {"this_property": ["The learned potential PET-OMat, first guess at the structure, which DFT may not use (8 atoms): 9 s on 4 vCPUs (Intel Xeon).", "The learned potential PET-OMat, screening and relaxations of candidate slabs, 3 runs (at most 96 atoms): from 50 s (1 face) to 2.5 min (13 faces) on 16 vCPUs (AMD EPYC), summing to 4.2 min.", "r²SCAN relaxation in a fixed cell, 3 runs (spin-polarised, cell with vacuum): from 77 s (16 atoms, 54 k-points, 4 steps) to 11 min (32 atoms, 25 k-points, 6 steps) on 16 vCPUs (Intel Xeon), summing to 14 min.", "r²SCAN single point, 2 runs (spin-polarised): 2.4 min (16 atoms, 112 k-points, cell with vacuum) and 2.9 min (8 atoms, 1,008 k-points) on 4 vCPUs (Intel Xeon 6975P-C).", "r²SCAN single point, 4 runs (spin-polarised): from 67 s (8 atoms, 966 k-points) to 3.1 min (32 atoms, 42 k-points, cell with vacuum) on 16 vCPUs, summing to 9.0 min.", "r²SCAN single point with band energies, 2 runs (32 atoms, spin-polarised, cell with vacuum): 2.2 min (42 k-points, bands at 17 k-points) and 7.0 min (56 k-points, bands at 20 k-points) on 16 vCPUs (Intel Xeon).", "Together these used 10 vCPU-hours.", "These runs were for 3 cuts of its faces together."]}}